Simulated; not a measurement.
{"formula": "K2Cd(N3)4", "space_group": "C2/m", "property": "refractive index and optical absorption", "method": {"name": "r²SCAN by independent particles, moved to HSE06's gap, without excitons, local fields, phonons or spin–orbit coupling", "program": "dft", "known_error": "In our tests on 54 crystals with direct gaps over 1.2 eV, it missed the refractive index measured below the gap by 3% on average, while Abbe numbers were about a quarter too high, and absorption near the edge was often only half the measured."}, "notes": ["Local fields, which are strong in a molecule or a molecular ion, would lower the index most along its bonds, and can halve the birefringence.", "Coordinates of k are in the reciprocal axes of the conventional cell.", "The remaining notes are on the crystal's structure and ground state.", "r²SCAN makes azides too stable beside N₂. So an azide can seem stable though the real one would release energy by giving off N₂.", "The gap in r²SCAN is typically 20 to 30% too narrow, by our tests."], "structure": {"cell": {"a": 14.357, "b": 3.804, "c": 8.775, "beta": 93.16}, "sites": [["K", "4i", 0.346, 0, 0.3263], ["Cd", "2a", 0, 0, 0], ["N", "4i", 0.0022, 0, 0.7345], ["N", "4i", 0.0676, 0, 0.3447], ["N", "4i", 0.1347, 0, 0.4255], ["N", "4i", 0.2541, 0, 0.851], ["N", "4i", 0.3256, 0, 0.9178], ["N", "4i", 0.3987, 0, 0.9894]], "relaxed_in": "r²SCAN", "starting_structure": "a calculated one from the Materials Project"}, "values": {"refractive_index_at_long_wavelengths": 1.76, "electronic_permittivity": 3.26, "refractive_index_at_589_nm": 1.8, "refractive_index_at_589_nm_by_polarisation": {"at 32° from c": 1.48, "along b": 1.5, "at 35° from a": 2.42}, "birefringence_at_long_wavelengths": 0.86, "birefringence_at_589_nm": 0.939, "abbe_number": 26, "onset_of_direct_absorption_at_1_per_μm_eV": 4.46, "onset_above_band_gap_eV": 0.32, "onset_of_direct_absorption_at_10_per_μm_eV": 5.03, "direct_absorption_at_589_nm_per_μm": 0, "efficiency_of_an_ideal_solar_cell_0.5_μm_thick_by_direct_absorption_percent": 0.0}, "ground_state": {"method": "r²SCAN", "program": "dft", "energy_above_hull_meV_per_atom": 208, "magnetic_order": "none"}, "notes_on_the_results": {"notes": ["Every transition is moved up by 0.83 eV, which makes the least direct gap 4.18 eV, as in HSE06. The band gap in HSE06 is 4.14 eV, and without phonons nothing is absorbed between the two.", "The transition across r²SCAN's least direct gap, at a point near k = (0.08, 0.53, 0), is forbidden or nearly so: its Kane energy 2|p|²/m is under 0.01 eV. The first transition at that point whose mean Kane energy is 1 eV or more lies 1.58 eV higher.", "Some polarisation reaches 1 per μm at 4.32 eV, and at 4.70 eV all of them do, a spread of 0.38 eV. The first polarisation lies nearly perpendicular to the ab plane and the last at 5° from a, 88° apart.", "Up to 11 eV, the mean ε₂, smoothed, has peaks of 1.6 at 5.2 eV, 4.8 at 5.7 eV and 11 at 6.8 eV.", "The mean indices, the absorption, its onsets and the efficiency are from n and k averaged over the three principal polarisations, whose permittivities are the eigenvalues of the complex tensor. The electronic permittivity is the mean of those eigenvalues in the static limit, and so needn't be the mean index squared.", "The onsets share the error of HSE06's gap. In our tests on crystals other than halides to which it gave 4 to 6 eV, HSE06 missed 14 measured band gaps by 0.4 eV on average, nearly always too narrow, and 28 edges of absorption by as much, either way."]}, "run_times": {"this_property": ["HSE06 single point with band energies (15 atoms, 30 k-points, bands at 7 k-points): 21 s on 16 vCPUs (AMD EPYC).", "r²SCAN single point with independent-particle optics, 2 runs (15 atoms, 80 k-points): 19 s (1 k-point for the optics, 26 empty bands) and 7.4 min (50 empty bands) on 4 vCPUs (AMD EPYC).", "Together these used 37 vCPU-minutes."]}}